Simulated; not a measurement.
{"material": "amorphous Zr₇₄Al₁₈Si₈ oxide", "family": "amorphous high-κ oxides", "design": {"base": "Zr", "second": "Al", "second_percent": 18, "third": "Si", "third_percent": 8, "fourth": null, "fourth_percent": 0, "nitrogen": 0}, "nominal_atomic_percent": {"Al": 6.19, "O": 65.64, "Si": 2.75, "Zr": 25.43}, "method": "One cell of this glass, which learned potentials quenched from the melt and DFT then relaxed. One cell's values scatter about the glass's. Springs kept the hot anions from pairing. So fast a quench leaves more disorder than a real glass has, and the composition may really crystallise or unmix. VASP then calculated the cells in r²SCAN+rVV10 at one k-point, without spin. A cell counts as relaxed if no force is over 0.15 eV/Å. A learned potential proposes how the ions follow a strain or a field, and directions in which it slides are pinned. That can leave one cell's modulus a fifth too high. The moduli are Voigt's averages, an upper bound. Neighbours are counted within 1.32 times the cation's usual distance to its three nearest anions, and their means are over the cations. The mean bond length averages each kind of bond's median. The formation energy is from the elements' crystals and molecules, whose runs had their own cutoff and k-meshes, with no correction. The electrons' responses are plain r²SCAN's. The spectrum is of independent electrons on a finer mesh, with the empty bands raised by HSE06's shift. Tauc's line is fitted where α is 30,000 to 200,000 per cm, and no gap is given where it ends well below the cells' lowest transitions. The index is at 633 nm, from ε∞ in a finite field, with that spectrum's dispersion.", "check_against_measurements": {"summary": "Against measurements on dense films and bulk glasses of oxides and oxynitrides, this method's mean error, and its root-mean-square error in a change, were: density 1% low and 5% (45 cases); Young's modulus 18% low and 21% (29 cases); index 1% high and 3% (34 cases); dielectric constant κ 3% low and 37% (76 cases); Tauc gap 13% low and 23% (31 cases, and 1 with no value). Over amorphous materials of all sorts, they were 1% high and 2% for 50 bond lengths, and 1% high and 13% for 53 coordination numbers. No formation energy or thermal conductivity was compared.", "properties": {"density": {"bar": "met", "least_change_taken_as_resolved": "12%"}, "Young's modulus": {"bar": "missed, with an error in a change of 21% (23% among films), against a bar of 11% and 64% for predicting no change", "least_change_taken_as_resolved": "26%"}, "refractive index": {"bar": "missed, with an error in a change of 4.1% among films, against a bar of 3.5% and 19% for predicting no change", "least_change_taken_as_resolved": "7%"}, "dielectric constant κ": {"bar": "missed, with an error in a change of 37% (45% among films), against a bar of 15% and 90% for predicting no change", "least_change_taken_as_resolved": "57%"}, "Tauc gap": {"bar": "missed, with an error in a change of 23%, against a bar of 9% and 39% for predicting no change", "least_change_taken_as_resolved": "26%"}, "mean bond length": {"bar": "missed, with an error in a change of 2.7% among films, against a bar of 2% and 22% for predicting no change", "least_change_taken_as_resolved": "4%"}, "mean coordination number": {"bar": "missed, with an error in a change of 13% (15% among films), against a bar of 10% and 69% for predicting no change", "least_change_taken_as_resolved": "17%"}}}, "known_limit": "In the comparison with measurements, five of nine films with much La or Zr had a calculated κ of 1.6 to 1.8 times the measured one, though two of LaLuO₃ had a third too little. So a rise in κ that comes from adding either may not be real.", "atoms_in_the_cell": {"Al": 6, "O": 65, "Si": 3, "Zr": 25}, "density_g_per_cm3": 4.676, "youngs_modulus_gpa": 113.255, "mean_coordination": 5.647, "mean_bond_length_angstrom": 2.047, "formation_energy_ev_per_atom": -3.502, "static_dielectric_constant": 18.736, "refractive_index": 2.024, "tauc_gap_ev": 5.38, "bulk_modulus_gpa": 115.244, "shear_modulus_gpa": 42.379, "electronic_dielectric_constant": 3.974, "hse06_gap_between_levels_at_gamma_ev": 5.307, "failures": [], "structure_from_the_learned_potential": {"cubic_cell_side_angstrom": 10.82, "positions_angstrom": {"Al": [[9.586, 6.62, 8.622], [7.126, 8.143, 9.688], [3.673, 2.539, 3.548], [4.533, 5.069, 4.779], [1.504, 9.83, 1.481], [10.338, 8.076, 3.768]], "O": [[2.005, 1.698, 7.212], [1.677, 6.875, 7.72], [3.45, 4.293, 3.572], [7.669, 5.442, 1.527], [7.466, 7.443, 4.677], [8.704, 10.708, 6.834], [9.804, 2.598, 6.925], [2.923, 5.675, 6.07], [7.776, 3.723, 8.565], [0.026, 7.923, 5.464], [5.441, 8.357, 2.942], [0.486, 9.163, 2.759], [0.328, 0.138, 5.313], [6.987, 0.931, 8.356], [7.163, 2.571, 6.102], [8.297, 6.799, 9.829], [4.776, 4.076, 6.229], [6.866, 5.614, 6.835], [8.438, 4.284, 4.53], [2.493, 2.18, 4.795], [2.346, 1.789, 10.6], [7.616, 0.666, 4.261], [6.204, 9.515, 5.479], [1.288, 3.319, 1.617], [10.238, 2.106, 3.901], [6.042, 2.307, 10.552], [5.464, 10.659, 10.68], [2.664, 4.869, 0.082], [9.484, 4.412, 0.125], [8.121, 8.241, 1.838], [3.125, 9.311, 1.942], [0.518, 5.782, 1.373], [3.503, 1.809, 2.041], [6.31, 10.513, 2.166], [4.457, 2.816, 8.334], [0.098, 6.186, 9.743], [1.368, 9.93, 10.542], [4.767, 6.819, 4.87], [5.084, 2.069, 4.456], [2.869, 7.614, 9.998], [7.896, 9.626, 10.442], [7.327, 2.574, 1.949], [10.109, 8.237, 8.217], [3.095, 9.389, 5.011], [9.087, 10.691, 1.603], [5.876, 4.946, 10.134], [4.815, 0.563, 6.829], [0.469, 4.291, 5.332], [6.8, 8.329, 8.0], [10.198, 8.369, 0.335], [4.123, 7.927, 7.194], [10.455, 0.161, 8.555], [6.035, 4.623, 3.825], [4.165, 5.731, 8.444], [5.661, 7.798, 10.674], [1.866, 6.658, 3.828], [0.212, 2.635, 9.346], [3.437, 10.784, 8.818], [9.817, 5.707, 7.137], [9.195, 9.408, 4.184], [1.509, 9.573, 7.709], [1.118, 0.691, 1.972], [8.587, 1.904, 10.487], [3.718, 6.612, 1.785], [9.634, 6.594, 3.12]], "Si": [[8.92, 9.251, 0.84], [3.232, 6.543, 7.415], [2.062, 1.903, 1.352]], "Zr": [[0.55, 2.274, 5.547], [9.483, 6.387, 0.911], [6.222, 7.556, 6.306], [4.986, 9.209, 1.163], [7.501, 3.821, 0.107], [7.182, 9.402, 3.653], [1.043, 8.193, 9.473], [6.998, 2.724, 3.99], [0.91, 6.098, 5.812], [8.589, 4.195, 6.575], [0.655, 4.188, 10.522], [7.683, 5.852, 3.497], [4.159, 6.197, 10.588], [10.236, 0.247, 3.393], [10.386, 9.637, 6.721], [9.052, 1.575, 8.579], [5.798, 4.368, 8.145], [6.931, 0.499, 6.261], [3.844, 2.303, 6.376], [5.121, 1.078, 9.132], [2.229, 5.295, 2.207], [3.356, 9.785, 6.935], [1.502, 0.813, 9.063], [7.142, 0.857, 0.707], [3.507, 7.985, 3.675]]}}, "structure_relaxed_by_dft": {"cubic_cell_side_angstrom": 10.82, "positions_angstrom": {"Al": [[9.581, 6.612, 8.614], [7.124, 8.134, 9.684], [3.683, 2.537, 3.553], [4.534, 5.072, 4.782], [1.518, 9.825, 1.476], [10.345, 8.077, 3.762]], "O": [[2.01, 1.688, 7.212], [1.673, 6.892, 7.719], [3.456, 4.29, 3.576], [7.67, 5.44, 1.541], [7.482, 7.459, 4.689], [8.712, 10.713, 6.796], [9.799, 2.612, 6.92], [2.919, 5.678, 6.07], [7.769, 3.726, 8.557], [0.009, 7.927, 5.465], [5.446, 8.358, 2.943], [0.501, 9.149, 2.746], [0.342, 0.13, 5.305], [6.989, 0.922, 8.358], [7.157, 2.573, 6.107], [8.292, 6.787, 9.822], [4.774, 4.09, 6.236], [6.858, 5.623, 6.839], [8.44, 4.282, 4.529], [2.495, 2.174, 4.789], [2.357, 1.773, 10.599], [7.592, 0.671, 4.258], [6.196, 9.519, 5.478], [1.293, 3.318, 1.617], [10.233, 2.105, 3.907], [6.038, 2.303, 10.546], [5.488, 10.643, 10.659], [2.66, 4.866, 0.087], [9.479, 4.418, 0.123], [8.121, 8.237, 1.831], [3.136, 9.308, 1.939], [0.513, 5.773, 1.376], [3.514, 1.811, 2.043], [6.319, 10.511, 2.155], [4.451, 2.817, 8.337], [0.096, 6.176, 9.729], [1.352, 9.935, 10.541], [4.767, 6.819, 4.87], [5.088, 2.076, 4.472], [2.853, 7.607, 10.03], [7.906, 9.611, 10.43], [7.31, 2.575, 1.946], [10.099, 8.233, 8.217], [3.089, 9.378, 5.011], [9.099, 10.691, 1.592], [5.871, 4.943, 10.148], [4.805, 0.566, 6.835], [0.5, 4.279, 5.338], [6.802, 8.343, 7.999], [10.205, 8.354, 0.331], [4.118, 7.936, 7.193], [10.441, 0.164, 8.553], [6.034, 4.624, 3.83], [4.161, 5.742, 8.452], [5.663, 7.791, 10.669], [1.858, 6.66, 3.831], [0.206, 2.63, 9.35], [3.429, 10.774, 8.823], [9.814, 5.707, 7.127], [9.202, 9.418, 4.144], [1.503, 9.573, 7.714], [1.13, 0.688, 1.969], [8.586, 1.919, 10.493], [3.723, 6.596, 1.801], [9.633, 6.596, 3.124]], "Si": [[8.928, 9.248, 0.835], [3.228, 6.553, 7.415], [2.072, 1.904, 1.351]], "Zr": [[0.552, 2.261, 5.555], [9.48, 6.386, 0.921], [6.219, 7.567, 6.302], [5.001, 9.206, 1.161], [7.496, 3.823, 0.129], [7.186, 9.415, 3.651], [1.039, 8.191, 9.472], [7.017, 2.725, 3.99], [0.903, 6.098, 5.808], [8.568, 4.201, 6.58], [0.649, 4.199, 10.518], [7.673, 5.861, 3.507], [4.162, 6.186, 10.603], [10.262, 0.247, 3.379], [10.386, 9.635, 6.727], [9.056, 1.594, 8.581], [5.783, 4.373, 8.153], [6.924, 0.499, 6.27], [3.845, 2.314, 6.372], [5.114, 1.075, 9.136], [2.216, 5.286, 2.221], [3.348, 9.797, 6.934], [1.498, 0.809, 9.063], [7.15, 0.85, 0.693], [3.505, 7.982, 3.669]]}}, "run_times": ["melt and quench on the learned potential PET-MAD-S 1.6 (with VASP's single points, to correct its pressure), 6 runs (99 atoms): 6,350 to 8,749 s each on 4 vCPUs (AMD EPYC).", "r²SCAN+rVV10 relaxation in VASP, 6 runs (99 atoms): 338 to 630 s each on 16 vCPUs (AMD EPYC, Intel Xeon).", "r²SCAN response to a field in VASP, 4 runs (99 atoms): 856 to 2,038 s each on 16 vCPUs (AMD EPYC, Intel Xeon).", "r²SCAN+rVV10 force constants in VASP, 4 runs (99 atoms): 394 to 932 s each on 16 vCPUs (AMD EPYC, Intel Xeon).", "r²SCAN+rVV10 elastic constants in VASP, 5 runs (99 atoms): 707 to 1,037 s each on 16 vCPUs (AMD EPYC, Intel Xeon).", "HSE06 levels in VASP, 4 runs (99 atoms): 214 to 314 s each on 16 vCPUs (AMD EPYC, Intel Xeon).", "r²SCAN optical spectrum in VASP, 4 runs (99 atoms): 709 to 867 s each on 16 vCPUs (AMD EPYC).", "r²SCAN+rVV10 elastic constants in VASP, with no result: 972 s on 16 vCPUs (AMD EPYC)."]}